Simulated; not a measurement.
{"reaction": "PdBr → Pd + Br", "what": "Loss of Br from palladium monobromide as a radical, in the gas", "about": "Each species is calculated as one uncharged molecule in vacuum, in its lowest form found, whatever its form in a real solid, liquid or vapour. Molecules are chosen to fill series, and some have never been made.", "series": ["Loss of Br from MBr as a radical, in the gas", "Loss of X from PdX as a radical, in the gas"], "method": {"program": "The DFT code, in Gaussian basis sets, with all electrons and scalar relativity (X2C).", "structures": "Shapes, conformers and spins were searched with the learned potential OrbMol-v2. The lowest few of each spin were then relaxed in PBE0-D3(BJ), which also gave the harmonic vibrations. That used x2c-TZVPPall on C and H, and the energies' basis on other atoms.", "energies": "Single points on those structures, each with a search for lower electronic states, in x2c-TZVPPall (quadruple zeta from K on) with added diffuse functions, and with no counterpoise correction. Open shells are unrestricted, and so is a singlet where that lowers it. Each species has the spin that is lowest in ωB97M-V, which is the main method. ωB97M(2) is a double hybrid. Its second-order term can fail badly for a partly filled d shell, above all in the first row.", "CCSD(T)": "On restricted Hartree–Fock orbitals, in x2c-TZVPPall, plus MP2's change on going to x2c-QZVPPall with added diffuse functions. Hf to Hg instead have cc-pwCVTZ-PP and cc-pwCVQZ-PP, with core potentials. The valence is correlated, with any shells just under it, and the rest is frozen. It isn't extrapolated to a complete basis.", "thermal_terms": "An ideal gas at 1 bar, of rigid rotors with PBE0-D3(BJ)'s unscaled harmonic vibrations. The entropy of modes under about 100 cm⁻¹ is damped by Grimme's formula. Only one conformer counts, so entropies and free energies of floppy molecules are rough. All the methods share these terms, and the spin–orbit shift.", "charges_and_bond_orders": "Intrinsic charges and spin populations come from the DFT code's own form of intrinsic atomic orbitals, and bond orders are Wiberg–Mayer indices in similar orbitals.", "spin_orbit_coupling": "Its shift is that of self-consistent two-component PBE0, in a triple-zeta basis with spin–orbit core potentials on heavy atoms. A light degenerate radical has its first-order lowering instead, and a free F, Cl or Br atom has its hydride's shift plus that lowering (an atom's from the DFT code's built-in PBE atom)."}, "check_against_measurements": "This reaction counts as unchecked, as the check had too few cases like it. On 30 measured transition metals' bond enthalpies (nearly all to F, Cl or methyl, and none of them to Zr or Hf), ωB97M-V is off by a mean of 18 kJ/mol (4.8%), and passes the marks that were set beforehand.", "check_of_the_search": "Of 139 random reactions that were searched again, with 2.5 times the effort and other random starts, 0 of 263 species and 2 of 32 saddles came out over 4 kJ/mol lower. The largest fall in a barrier was 41 kJ/mol (13%). The reaction enthalpies moved by a mean of 0.1 kJ/mol (0.04%). That leaves out 1 whose repeat hadn't ended.", "products_less_reactants": {"enthalpy_at_298_K_kJ_per_mol": {"ωB97M-V": 219.3, "PBE0-D3(BJ)": 246.4, "r²SCAN-D4": 270.7, "ωB97M(2)": 232.7, "CCSD(T)": 234.4}, "agreement": "The 5 values agree on its sign. They span 51 kJ/mol, or 23% of ωB97M-V's.", "its_parts_kJ_per_mol": {"ωB97M-V electronic energy": 230.3, "spin–orbit shift": -11.9, "PBE0-D3(BJ) zero-point energy": -1.5, "heating to 298 K": 2.5}, "PBE0-D3(BJ)_entropy_at_298_K_J_per_mol_K": 80, "ωB97M-V_Gibbs_energy_at_1_bar_kJ_per_mol": {"298 K": 195, "500 K": 179, "700 K": 162}, "D3(BJ)_dispersion's_part_of_PBE0's_value_kJ_per_mol": 3.9}, "the_broken_bond_in_PBE0-D3(BJ)": {"ligand": "Br", "distances_Å": {"Pd–Br": 2.358}, "bond_order": 0.81, "relaxed_force_constant_N_per_m": 180, "ligand's_intrinsic_charge_e": -0.47, "ligand's_Bader_charge_e": -0.43, "electronic_energy_to_part_the_unrelaxed_fragments_kJ_per_mol": 258, "their_relaxation_afterwards_kJ_per_mol": {"the rest": 0, "the ligand": 0}}, "ceilings_on_the_rate": {"method": "A rough ceiling, as no path was searched: the equilibrium constant, times the rate at which the two products would rejoin if every collision of hard spheres 5 Å across did so, and at most kT/h. A barrier to rejoining, a change of spin or the need to line up makes the real rate lower, perhaps by powers of ten. It's the forward rate alone, in the high-pressure limit, so a small molecule at a reactor's pressure can be far slower, and a surface far faster. The rates aren't checked against measurements, and an error of 10 kJ/mol changes one 8-fold at 300 °C. The methods share their entropies, whose error can be tenfold too, and isn't in the spread.", "200 °C": {"log10_of_the_rate_per_s": {"ωB97M-V": -10.3, "PBE0-D3(BJ)": -13.2, "r²SCAN-D4": -15.9, "ωB97M(2)": -11.7, "CCSD(T)": -11.9}, "spread_across_methods_in_powers_of_ten": 5.7, "in_ωB97M-V": {"set_by": "the products' parting", "ΔH_kJ_per_mol": 220, "log10_of_the_prefactor_of_exp(−ΔH/RT)_per_s": 14.1}}, "300 °C": {"log10_of_the_rate_per_s": {"ωB97M-V": -6.1, "PBE0-D3(BJ)": -8.5, "r²SCAN-D4": -10.7, "ωB97M(2)": -7.3, "CCSD(T)": -7.4}, "spread_across_methods_in_powers_of_ten": 4.7, "in_ωB97M-V": {"set_by": "the products' parting", "ΔH_kJ_per_mol": 221, "log10_of_the_prefactor_of_exp(−ΔH/RT)_per_s": 14.1}}, "400 °C": {"log10_of_the_rate_per_s": {"ωB97M-V": -3.1, "PBE0-D3(BJ)": -5.2, "r²SCAN-D4": -7.1, "ωB97M(2)": -4.1, "CCSD(T)": -4.3}, "spread_across_methods_in_powers_of_ten": 4.0, "in_ωB97M-V": {"set_by": "the products' parting", "ΔH_kJ_per_mol": 221, "log10_of_the_prefactor_of_exp(−ΔH/RT)_per_s": 14.1}}}, "species": [{"species": "PdBr", "name": "palladium monobromide", "formula": "BrPd", "spin": "doublet", "⟨S²⟩_in_ωB97M-V": 0.751, "spins_tried": ["doublet", "quartet"], "starts_relaxed": {"by the learned potential": 14, "by DFT, until clearly higher": 2}, "in_PBE0-D3(BJ)": {"bonds_to_the_centre": [{"ligand": "Br", "count": 1, "distances_Å": {"Pd–Br": 2.358}, "bond_order": 0.81, "relaxed_force_constant_N_per_m": 180, "ligand's_intrinsic_charge_e": -0.47}], "centre's_charge_e": {"intrinsic": 0.47, "Bader": 0.43}, "centre's_intrinsic_spin_population": 0.84, "dipole_moment_D": 4.63, "highest_filled_level_eV": -7.03, "orbital_gap_eV": 2.9, "zero_point_energy_kJ_per_mol": 1.5, "entropy_at_298_K_J_per_mol_K": 262, "strongest_harmonic_infrared_bands_[cm⁻¹,km/mol]": [[259, 10]], "atoms_Å": "Pd 0.000 0.000 0.000; Br -1.946 0.628 1.174"}}, {"species": "Pd", "name": "palladium atom", "formula": "Pd", "spin": "singlet", "spins_tried": ["singlet", "triplet"], "in_PBE0-D3(BJ)": {"dipole_moment_D": 0.0, "highest_filled_level_eV": -5.4, "orbital_gap_eV": 3.21, "zero_point_energy_kJ_per_mol": 0.0, "entropy_at_298_K_J_per_mol_K": 167, "atoms_Å": "Pd 0.000 0.000 0.000"}}, {"species": "Br", "name": "bromine atom", "formula": "Br", "smiles": "[Br]", "spin": "doublet", "⟨S²⟩_in_ωB97M-V": 0.752}], "run_times": ["search over shapes, conformers and spins, with the learned potential OrbMol-v2 (2 atoms): 15 s on 4 vCPUs (AMD EPYC).", "PBE0-D3(BJ) relaxations and vibrations, in the DFT code, 3 runs (1 to 2 atoms): 7 to 171 s each on 4 vCPUs (AMD EPYC, Intel Xeon).", "single points in four functionals, with PBE0's charges and bond orders, in the DFT code, 3 runs (1 to 2 atoms): 12 to 117 s each on 4 vCPUs (AMD EPYC, Intel Xeon).", "PBE0 single points without and with spin–orbit coupling, in the DFT code, 3 runs (1 to 2 atoms): 3 to 28 s each on 4 vCPUs (AMD EPYC).", "CCSD(T) in a triple-zeta basis, and MP2 in a quadruple-zeta one, in the DFT code, 3 runs (1 to 2 atoms): 4 to 80 s each on 4 vCPUs (AMD EPYC).", "PBE0-D3(BJ) single points of the two unrelaxed fragments, in the DFT code (1 atoms): 15 s on 4 vCPUs (AMD EPYC)."]}